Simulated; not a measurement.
{"formula": "Ti2B3", "space_group": "Cmcm", "property": "relaxed structure and formation energy", "method": {"name": "r²SCAN", "program": "dft", "known_error": "On alloys and other crystals with few anions or none in our tests, it missed measured formation enthalpies by 0.05 eV per atom and volumes by 1.5% on average. Its competing phases and elements may have used one too. Put on one zero, their energies agreed within 0.13 meV per atom in nine of ten, but about one magnetic run in fifty ended in another state."}, "notes": ["A learned potential took the relaxation's first steps, and DFT finished it. No distortion of lower symmetry was looked for, except any that an order of spins or orbitals brings, so the crystal may be unstable against one.", "The hull is built from a list of measured and predicted phases of these elements, in the same method. Most of those were relaxed by a learned potential and then loosely by DFT, which in a few left the potential's cell as it was.", "In our tests the cohesive energies of 22 transition metals missed by 0.4 eV per atom on average, and a compound carries its elements' errors in proportion.", "The states at the Fermi level are averaged over about 0.1 eV.", "A label such as Ti1 counts that element's sites, in the structure's order.", "Our list of phases has no other structure of this formula, so none was compared."], "structure": {"cell": {"a": 3.24, "b": 18.99, "c": 3.031}, "sites": [["Ti", "4c", 0, 0.0689, 0.25], ["Ti", "4c", 0, 0.796, 0.25], ["B", "4c", 0, 0.3845, 0.25], ["B", "4c", 0, 0.4769, 0.25], ["B", "4c", 0, 0.6638, 0.25]], "relaxed_in": "r²SCAN", "before_relaxation": {"source": "a calculated one, made by putting other elements into a structure from the Materials Project or the Crystallography Open Database and relaxing it with the learned potential PET-OMat", "space_group": "Cmcm", "cell": {"a": 3.246, "b": 19.005, "c": 3.042}, "sites": [["Ti", "4c", 0, 0.0689, 0.25], ["Ti", "4c", 0, 0.7965, 0.25], ["B", "4c", 0, 0.3843, 0.25], ["B", "4c", 0, 0.4769, 0.25], ["B", "4c", 0, 0.6639, 0.25]]}}, "values": {"formation_energy_eV_per_atom": -1.029, "energy_above_hull_meV_per_atom": 1, "cohesive_energy_eV_per_atom": 6.62, "band_gap_eV": 0.0, "states_at_fermi_level_per_eV_per_atom": 0.27, "unenhanced_sommerfeld_coefficient_mJ_per_K2_per_mol_of_atoms": 0.65, "density_g_per_cm3": 4.56, "volume_Å3_per_atom": 9.32, "magnetic_order": "none", "dimensions_of_bonding": 3, "is_polar": false, "nearest_neighbours_Å": {"B–B": 1.75, "Ti–B": 2.33}, "neighbours": {"Ti1": "12 B (6 at 2.38, 4 at 2.39 and 2 at 2.42 Å) and 8 Ti at 2.98 to 3.24 Å", "Ti2": "7 B (2 at 2.33, 4 at 2.35 and 1 at 2.51 Å) and 10 Ti at 2.82 to 3.24 Å", "B1": "3 B (1 at 1.76 and 2 at 1.77 Å) and 6 Ti (2 at 2.33 and 4 at 2.39 Å)", "B2": "3 B (2 at 1.75 and 1 at 1.76 Å) and 6 Ti at 2.38 Å", "B3": "2 B at 1.77 Å (118° apart) and 7 Ti (4 at 2.35, 2 at 2.42 and 1 at 2.51 Å)"}, "lowest_mixture_of_other_formulas": [{"formula": "Ti3B4", "space_group": "Immm", "share_of_atoms": 0.7, "formation_energy_eV_per_atom": -0.993, "structure_is_from": "the Materials Project"}, {"formula": "TiB2", "space_group": "P6/mmm", "share_of_atoms": 0.3, "formation_energy_eV_per_atom": -1.115, "structure_is_from": "the Materials Project"}], "energy_above_that_mixture_meV_per_atom": 1}, "notes_on_the_results": {"notes": ["The formation energy is relative to ω-Ti (lower in r²SCAN than its usual form) and α-rhombohedral B.", "The relaxed crystal is itself among the listed phases, one from Alexandria.", "No lower state came from starting with parallel or opposed spins.", "Its electrons could fill whole bands, but these overlap the next by at least 1.61 eV."]}, "run_times": {"relaxation_and_ground_state": ["The learned potential PET-MAD, first guess at the structure, which DFT may not use (10 atoms): 18 s on 4 vCPUs (Intel Xeon).", "r²SCAN single point, 13 runs: from 5 s (10 atoms, 96 k-points, spin-polarised) to 63 s (20 atoms, 240 k-points, spin-polarised, light settings) on 4 vCPUs, summing to 3.9 min.", "r²SCAN relaxation (10 atoms, 384 k-points, 6 steps): 18 s on 4 vCPUs (Intel Xeon 6975P-C).", "r²SCAN single point with band energies (10 atoms, 528 k-points, bands at 393 k-points): 20 s on 4 vCPUs (Intel Xeon Platinum 8259CL).", "Together these used 19 vCPU-minutes."]}}